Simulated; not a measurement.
{"formula": "SrCaCoF6", "space_group": "P-31c", "property": "relaxed structure and formation energy", "method": {"name": "r²SCAN+U (U = 2.3 eV on Co)", "program": "dft", "known_error": "On oxides and halides with a U in our tests, it missed measured formation enthalpies by 0.03 eV per atom and volumes by 1% on average. Its competing phases and elements may have used any of our builds. Put on one zero, their energies agreed within 0.13 meV per atom in nine of ten, but about one magnetic run in fifty ended in another state."}, "notes": ["A learned potential took the relaxation's first steps, and DFT finished it. No distortion of lower symmetry was looked for, except any that an order of spins or orbitals brings, so the crystal may be unstable against one.", "The hull is built from a list of measured and predicted phases of these elements, in the same method. Most of those were relaxed by a learned potential and then loosely by DFT, which in a few left the potential's cell as it was.", "The energies of the metals with a U, and of O₂, F₂ and Cl₂, each have a shift that is fitted to measured formation enthalpies.", "In our tests on fluorides of Cr and Co, the method favoured the metal's higher valence by about 0.2 eV per metal atom, which bears on the energy above the hull.", "The formation energy is relative to fcc Sr (ferromagnetic in r²SCAN, unlike the real metal; the moments lower that metal by about 8 meV per Sr atom), fcc Ca, Co's fitted energy and F₂'s fitted energy.", "Our list of phases has no other structure of this formula, so none was compared.", "In our tests on five chlorides and bromides, the gap in r²SCAN with a U was up to 1.5 eV too narrow. We have tested no fluoride, whose gap may be several eV too narrow.", "r²SCAN+U can choose the wrong magnetic order, or give one to a crystal that really has none."], "caution": "Some of these results are doubtful; see the notes after them.", "structure": {"cell": {"a": 5.64, "c": 10.157}, "sites": [["Sr", "2b", 0, 0, 0], ["Ca", "2c", "1/3", "2/3", 0.25], ["Co", "2d", "2/3", "1/3", 0.25], ["F", "12i", 0.0261, 0.3641, 0.6397]], "relaxed_in": "r²SCAN+U (U = 2.3 eV on Co)", "before_relaxation": {"source": "a calculated one from the Alexandria database", "space_group": "P-31c", "cell": {"a": 5.693, "c": 10.287}, "sites": [["Sr", "2b", 0, 0, 0], ["Ca", "2c", "1/3", "2/3", 0.25], ["Co", "2d", "2/3", "1/3", 0.25], ["F", "12i", 0.0262, 0.3645, 0.6394]]}}, "values": {"formation_energy_eV_per_atom": -3.55, "energy_above_hull_meV_per_atom": 75, "band_gap_eV": 4.11, "gap_is_direct": true, "least_direct_gap_eV": 4.11, "density_g_per_cm3": 3.57, "volume_Å3_per_atom": 15.54, "magnetic_order": "ferromagnetic", "kind_of_order_is_decided_in_this_method": false, "net_moment_μB_per_formula_unit": 3.0, "dimensions_of_bonding": 3, "is_polar": false, "nearest_neighbours_Å": {"Co–F": 2.05, "Ca–F": 2.25, "Sr–F": 2.44}, "neighbours": {"Sr": "6 F at 2.44 Å [SrF₆ octahedron]", "Ca": "6 F at 2.25 Å [CaF₆ octahedron, angles 77 to 97°]", "Co": "6 F at 2.05 Å [CoF₆ octahedron, angles 86 to 93°]", "F": "1 Co at 2.05 Å, 1 Ca at 2.25 Å and 1 Sr at 2.44 Å"}, "shortest_distances_of_other_pairs_Å": {"Ca–Co": 3.26}, "lowest_mixture_of_other_formulas": [{"formula": "CaF2", "space_group": "Fm-3m", "share_of_atoms": 0.333, "formation_energy_eV_per_atom": -4.259, "structure_is_from": "the Materials Project"}, {"formula": "CoF2", "space_group": "P4_2/mnm", "share_of_atoms": 0.333, "formation_energy_eV_per_atom": -2.363, "structure_is_from": "the Materials Project"}, {"formula": "SrF2", "space_group": "Fm-3m", "share_of_atoms": 0.333, "formation_energy_eV_per_atom": -4.254, "structure_is_from": "the Materials Project"}], "energy_above_that_mixture_meV_per_atom": 75}, "notes_on_the_results": {"notes": ["The lowest orders that were compared lie within 1 meV per magnetic atom of each other, so in this method the crystal would order only below about 10 K, if at all, unless other pairs of spins couple more strongly.", "Through its 6 F, Sr shares corners with 6 Ca and 6 Co. Through its 6 F, Ca shares edges with 3 Co, and corners with 6 Sr. Through its 6 F, Co shares edges with 3 Ca, and corners with 6 Sr.", "The magnetic order is undecided, since the lowest states are too close to rank with confidence.", "Occupations of the d shells' natural orbitals, out of 1 for each spin, with U = 2.3 eV on Co: Co, majority 1.00 × 5 and minority 1.00 × 2, 0.09 × 2, 0.03.", "The electrons with a U may settle in several states, and this is the lowest that a search found in this cell.", "The band gap is direct, at M. Both edges of the gap belong to the minority spin. The valence bands are as high at Γ, to within 0.01 eV."]}, "run_times": {"relaxation_and_ground_state": ["The learned potential PET-OMat, first guess at the structure, which DFT may not use (18 atoms): 7 s on 4 vCPUs (AMD EPYC).", "r²SCAN+U single point, 6 runs (18 atoms, spin-polarised): from 11 s (32 k-points, light settings) to 18 s (48 k-points) on 4 vCPUs (AMD EPYC), summing to 86 s.", "r²SCAN+U single point, 6 runs (spin-polarised): from 11 s (36 atoms, 16 k-points, light settings) to 20 s (18 atoms, 196 k-points) on 16 vCPUs (AMD EPYC), summing to 90 s.", "r²SCAN+U search for the lowest filling of the orbitals, 2 runs (18 atoms, 12 k-points, spin-polarised, light settings): 9 to 62 s each on 4 vCPUs (AMD EPYC).", "r²SCAN+U relaxation (18 atoms, 48 k-points, spin-polarised, 5 steps): 13 s on 16 vCPUs (AMD EPYC).", "r²SCAN+U single point (18 atoms, 32 k-points, light settings): 12 s on 4 vCPUs (AMD EPYC).", "r²SCAN+U single point with band energies, 2 runs (18 atoms, 196 k-points, spin-polarised): 19 s (bands at 9 k-points) and 21 s (bands at 36 k-points) on 16 vCPUs (AMD EPYC).", "Together these used 50 vCPU-minutes."]}}